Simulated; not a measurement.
{"formula": "C18H20N2Se2", "space_group": "P-1", "property": "effective masses", "method": {"name": "r²SCAN+rVV10 without spin–orbit coupling or phonons, as the bare bands' conductivity masses, averaged over each edge's carriers at 300 K", "program": "The DFT code and BoltzTraP2 26.3.1", "known_error": "We have no test on crystals of molecules, whose masses depend strongly on the functional, and whose real carriers often hop as small polarons."}, "notes": ["A carrier's mass is the harmonic mean over directions.", "The distance to the next band is the least at one k-point, among the states within 0.1 eV of the edge.", "Coordinates of k are in the reciprocal axes of the conventional cell.", "The remaining notes are on the crystal's structure and ground state.", "In a crystal of molecules, the gap in r²SCAN+rVV10 was typically 35 to 45% narrower than by G₀W₀ in our tests."], "structure": {"cell": {"a": 4.8, "b": 7.13, "c": 12.15, "alpha": 77.32, "beta": 89.15, "gamma": 82.04}, "sites": [["C", "2i", 0.0009, 0.3157, 0.1923], ["C", "2i", 0.1054, 0.8237, 0.7223], ["C", "2i", 0.1198, 0.4895, 0.8243], ["C", "2i", 0.1621, 0.1925, 0.565], ["C", "2i", 0.228, 0.268, 0.1186], ["C", "2i", 0.3298, 0.7631, 0.6582], ["C", "2i", 0.3448, 0.431, 0.7614], ["C", "2i", 0.4491, 0.5696, 0.678], ["C", "2i", 0.4505, 0.9376, 0.9621], ["H", "2i", 0.0305, 0.3829, 0.8879], ["H", "2i", 0.0759, 0.3457, 0.5419], ["H", "2i", 0.1344, 0.1252, 0.4943], ["H", "2i", 0.2584, 0.0154, 0.9165], ["H", "2i", 0.3014, 0.3925, 0.0606], ["H", "2i", 0.3834, 0.1784, 0.5887], ["H", "2i", 0.4165, 0.867, 0.593], ["H", "2i", 0.3738, 0.4723, 0.3722], ["H", "2i", 0.436, 0.2797, 0.7762], ["H", "2i", 0.3979, 0.8009, 0.0148], ["N", "2i", 0.3348, 0.0942, 0.1188], ["Se", "2i", 0.0588, 0.9112, 0.3047]], "relaxed_in": "r²SCAN+rVV10", "starting_structure": "a measured one from the Crystallography Open Database"}, "values": {"electron_mass_mₑ": 2.7, "electron_masses_by_direction_mₑ": {"at 12° from b": 1.8, "at 31° from the normal to the bc plane": 2.3, "at 10° from [1−11]": 10}, "electron_density_of_states_mass_mₑ": 3.9, "effective_density_of_conduction_states_at_300_K_per_cm3": 1.9e+20, "conduction_bottom_at": "near k = (0.39, 0.09, 0.04)", "distance_to_the_next_conduction_band_eV": 0.09, "hole_mass_mₑ": 1.5, "hole_masses_by_direction_mₑ": {"at 8° from b": 0.77, "at 8° from the normal to the bc plane": 1.7, "at 3° from the normal to the ab plane": 10}, "hole_density_of_states_mass_mₑ": 2.0, "effective_density_of_valence_states_at_300_K_per_cm3": 6.9e+19, "valence_top_at": "zone-boundary point k = (0.5, 0, −0.5)", "distance_to_the_next_valence_band_eV": 0.01}, "ground_state": {"method": "r²SCAN+rVV10", "program": "dft", "energy_above_hull_meV_per_atom": 190, "magnetic_order": "none"}, "notes_on_the_results": {"notes": ["The remaining notes are on the crystal's structure and ground state.", "Its volume ends 7% smaller than in the measured structure from which it began. The calculation leaves out thermal and zero-point expansion."]}, "run_times": {"this_property": ["r²SCAN+rVV10 single point with band energies, 6 runs (42 atoms, 24 k-points): from 6 s (bands at 1 k-point) to 24 s (bands at 320 k-points) on 16 vCPUs (AMD EPYC), summing to 1.7 min.", "BoltzTraP2, band interpolation and Boltzmann transport (42 atoms, 4 bands, 560 irreducible k-points): 7 s on 4 vCPUs (Intel Xeon).", "Together these used 27 vCPU-minutes."]}}